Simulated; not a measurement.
{"formula": "Ca4LaO(BO3)3", "space_group": "Cm", "property": "the elastic constants, and the bulk, shear and Young's moduli", "method": {"name": "small strains, starting from the crystal as relaxed in vdW-DF-cx", "program": "VASP 6.6.1", "run_in": "vdW-DF-cx", "as_run": ["VASP strained the relaxed crystal, in vdW-DF-cx."], "in_general": "The cell is strained slightly along each independent direction, its atoms are relaxed, and the elastic constants are read from the stresses, in the ground state's own method and magnetic order. The moduli are Hill's means for a dense polycrystal at 0 K. They say how a perfect crystal gives at first, and nothing of when it yields or breaks. Our DFT code, VASP or ABINIT gives the forces and stresses, and our own scripts fit the constants to them. Outside our DFT code they also relax the atoms, and they correct VASP's stress for its cutoff."}, "notes": ["VASP strained the relaxed crystal, in vdW-DF-cx."], "values": {"bulk_modulus_in_GPa": 99, "shear_modulus_in_GPa": 38, "Young's_modulus_in_GPa": 102}, "structure": {"cell": {"a": 8.122, "b": 16.017, "c": 3.614, "beta": 101.35}, "sites": [["Ca", "4b", 0, 0.1141, 0], ["Ca", "4b", 0.1285, 0.3178, 0.3365], ["La", "2a", 0.3531, 0, 0.6631], ["B", "2a", 0.7399, 0, 0.3756], ["B", "4b", 0.314, 0.1952, 0.7591], ["O", "2a", 0.1728, 0, 0.0804], ["O", "2a", 0.5656, 0, 0.274], ["O", "4b", 0.1595, 0.1684, 0.5588], ["O", "4b", 0.3243, 0.2702, 0.9524], ["O", "4b", 0.3254, 0.4246, 0.4257], ["O", "4b", 0.4576, 0.1475, 0.7611]], "relaxed_in": "vdW-DF-cx", "starting_structure": "a measured one from the Crystallography Open Database"}, "notes_on_the_results": {"notes": ["Elastic constants in GPa (atoms relaxed under strains of about 1%, x along a and y in the plane of a and b): C₁₁ = 152, C₁₂ = 65.9, C₁₃ = 83.0, C₂₂ = 159, C₂₃ = 65.7, C₃₃ = 154, C₄₄ = 29.5, C₅₅ = 38.5, C₆₆ = 45.2, C₁₅ = −2.1, C₂₅ = 0.3, C₃₅ = 5.3, C₄₆ = 4.6.", "A polycrystal, by Hill's mean: bulk modulus 99.3 GPa, shear modulus 38.5 GPa, Young's modulus 102 GPa, Poisson's ratio 0.33."]}, "run_times": {"this_calculation": ["The learned potential PET-OMat, finite-difference Hessian to precondition DFT's relaxation, 9 runs (18 atoms): 14 to 20 s each on 4 vCPUs, summing to 2.5 min.", "VASP, vdW-DF-cx relaxation in a fixed cell for the elastic constants, 9 runs (18 atoms, 81 k-points): from 3.3 min (2 steps) to 11 min (7 steps) on 32 vCPUs, summing to 59 min.", "Together these used 31 vCPU-hours."]}}